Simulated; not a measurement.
{"formula": "Rh2Ge3", "space_group": "C2/m", "property": "orbital make-up of the electronic states", "method": {"name": "r²SCAN, with Löwdin's projections of the states", "program": "our DFT code", "known_error": "In our tests on 61 crystals, our DFT code and VASP agreed within 0.05 eV on a centre and 1 point on a share nine times in ten, but another choice of orbitals often changes a share by 10 to 60% of itself, and typically moves a centre by 0.1 eV, or by 0.3 for an early metal's d and 0.7 for a metal's p."}, "notes": ["Our DFT code projects the states on free atoms' orbitals, made orthogonal by Löwdin's method, and our own script averages over energy, so counts and shares are approximate.", "A shell's centre is the mean energy of the middle 80% of its filled states, over all its element's atoms, and its marks are the means around their 10% and 90% points. Its count includes its share of the bonds, so a formally empty shell has one too.", "Energies are from the Fermi level, and states are counted down to −12 eV, or −17 for Ge 4s and Ge 4p. A shell may have gaps between its marks, so its centre is a mean and needn't be a level. Weight in a distant band can pull a mark far out, and the centre too.", "Densities of states are of both spins, and are converged to about 5%, except beside narrow peaks and in dips. Those at the Fermi level are averaged over about 0.1 eV, so beside a steep edge they take in its tail.", "The rest of the states lies in shells that aren't named, such as most elements' outer s, or in no orbital, as between the atoms. Most metals' empty p shells aren't projected on, so their neighbours' counts and shares take in part of that weight."], "structure": {"cell": {"a": 12.518, "b": 3.362, "c": 9.132, "beta": 122.65}, "sites": [["Rh", "4i", 0.147, 0, 0.3585], ["Rh", "4i", 0.2528, 0, 0.1343], ["Ge", "4i", 0.0841, 0, 0.8154], ["Ge", "4i", 0.3846, 0, 0.464], ["Ge", "4i", 0.3927, 0, 0.8645]], "relaxed_in": "r²SCAN", "starting_structure": "a calculated one from the Alexandria database"}, "values": {"filled_shells": {"Rh 4d": {"electrons_per_atom": 8.4, "centre_eV": -2.98, "lower_mark_eV": -5.4, "upper_mark_eV": -1.1}, "Ge 4s": {"electrons_per_atom": 1.5, "centre_eV": -8.68, "lower_mark_eV": -11.1, "upper_mark_eV": -3.5}, "Ge 4p": {"electrons_per_atom": 2.5, "centre_eV": -3.65, "lower_mark_eV": -7.9, "upper_mark_eV": -0.9}}, "states_at_the_fermi_level_per_eV_per_atom": 0.34, "mean_states_per_eV_per_atom_in_ranges_from_the_fermi_level": {"−1.5 to 0 eV": 0.55, "−0.3 to 0 eV": 0.33, "0 to 0.3 eV": 0.33, "0 to 1.5 eV": 0.3}, "shares_at_the_fermi_level_percent": {"Ge 4p": 47, "Rh 4d": 42, "Ge 4s": 6, "the rest": 5}, "states_at_the_fermi_level_per_eV_per_atom_of_its_element": {"Rh 4d": 0.36, "Ge 4s": 0.035, "Ge 4p": 0.27}}, "ground_state": {"method": "r²SCAN", "program": "our DFT code", "energy_above_hull_meV_per_atom": 53, "magnetic_order": "none"}, "notes_on_the_results": {"notes": ["Within 1.5 eV of the Fermi level the density of states, per eV and atom and averaged over about 0.1 eV, is highest (0.94) at −0.80 eV. Within 1.5 eV of the Fermi level it is lowest (0.20) at +0.80 eV."]}, "run_times": {"this_property": ["Our DFT code, r²SCAN single point with density of states (10 atoms, 11×11×11 k-mesh, 21×21×21 k-mesh for the density of states): 4.6 min on 16 vCPUs (AMD EPYC)."]}}